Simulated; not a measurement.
{"material": "amorphous SiO₂/largely crystalline HfO₂ with an oxide layer of Cs, at 3.6×10¹⁴ cations/cm²", "family": "thinner and thicker dipole layers between amorphous silica and largely crystalline hafnia", "design": {"dopant": "Cs", "codopant": null, "share": 50, "cations": 4}, "added_cations_1e14_per_cm2": {"Cs": 3.63}, "method": "Learned potentials made this structure. NEP89 quenched the two films, and PET-MAD relaxed them, and then, with every mass set to 25 u, melted the middle of the stack at 5000 K, held it at 3200 K for 4.5 ps, cooled it to 1400 K in 9 ps and then to 100 K, and relaxed it. r²SCAN at 500 eV (PAW, Γ point, dipole correction) then relaxed it for up to 12 steps, towards 0.12 eV/Å. Atoms tagged 0 stayed where the potentials put them, and those tagged 2 moved as one body. The undoped stacks' and crystalline oxides' values were calculated beforehand in the DFT code, with the same PAW files. A threshold shift is the vacuum step of a blank, which is the same stack with a layer of HfO₂, less this stack's. The blank's layer has as many cations as this one. What HSE06 adds to the blank is taken from a blank with eight. No cell was tested for whether bonds still join the silica to the hafnia.", "check_against_measurements": "At this dose the method failed its check. With La, Al and Y, mean shifts from the blank were 0.165 V off, where predicting no shift gives 0.166, though the three came out in the measured order. From the stack with no layer, which wasn't the check's zero, they were 0.05 V off. The measured values were interpolated or scaled from other doses, and the other elements and quantities are unchecked at this one. No measured shift was compared for Cs.", "limits": "There is no silicon channel, gate metal or fixed charge, and the layer was put at the interface by hand. The potentials have no explicit long-range electrostatics. PET-MAD's energies favour large dipoles more than r²SCAN's do, so it probably exaggerates differences between layers. The slab's free faces can set its gap. The melt's height is fixed by an assumed volume for each oxide, which the added thickness mostly repeats.", "note": "This is one small glass. Its step scatters from glass to glass by 0.6 to 1.2 V, depending on the layer, so only the mean of many is a prediction. A state's shares are as the DFT code divides it among the atoms, and another division would give other shares.", "zero_of_the_shifts": "The blank only adds HfO₂ to HfO₂, which should shift nothing, yet its vacuum step lies 0.21 ± 0.05 V from that of the stack with no layer, for an unknown cause. So the zero of these shifts is unsure by about that much, and those from the blank were mostly more negative than the measured ones.", "threshold_shift_of_all_cells_V": {"mean": -1.535, "standard_error": 0.116, "cells": 126, "mean_from_the_stack_with_no_layer": -1.317}, "r2SCAN": {"vacuum_step_hafnia_less_silica_eV": -0.208, "slab_gap_eV": 3.894, "highest_filled_state_shares": {"O": 0.9, "Si": 0.0, "Hf": 0.06, "Cs": 0.04}, "lowest_empty_state_shares": {"O": 0.71, "Si": 0.25, "Hf": 0.01, "Cs": 0.03}, "threshold_shift_V": -0.875, "largest_force_left_eV_per_angstrom": 0.106, "dopants": {"Cs": {"effective_coordination_number": 5.51, "oxygen_bond_angstrom": 3.049, "share_of_its_oxygens_on_Si": 0.5, "share_of_its_oxygens_on_Hf": 0.55}}, "Si_O_Si_bridges": 48, "oxygens_on_one_Si": 1, "O_O_bonds": 0}, "structure_from_the_learned_potentials": {"cell_angstrom": [10.5, 10.5, 29.0], "elements": "O O Si Si Si Si O Si O O O Si O O O O O O O O Si Si Si Si O O O O O O O Si O O O O O O Si O Si O O O Si Si Si Si O O Si Si Si O O O Si O O O O O O Si Si Si O O O O O O Hf O O O Hf O Hf O O Hf Hf O Hf O O O O Hf O Hf Hf O O O O O O O O O O O O O O O O Hf O O Hf Hf O Hf O O O O Hf Hf Hf O Hf Hf Hf Hf O O O O O O Hf O O O O Hf Hf O O Hf O Cs Cs Cs O Cs", "tags": "010000111110011101010010010000100010011011011011111011111011000100110000112111222221222122211122112221212111111212222112121212211211222112112121111111", "positions_angstrom": [[1.488, 1.186, 7.166], [3.617, 1.498, 10.046], [5.208, 3.607, 6.511], [2.001, 6.512, 8.732], [0.108, 1.765, 7.861], [2.524, 10.424, 6.941], [0.251, 3.797, 11.252], [8.084, 1.041, 12.097], [3.522, 3.263, 11.981], [3.901, 0.588, 12.491], [7.002, 2.263, 12.356], [10.142, 4.735, 8.161], [2.964, 9.984, 8.459], [9.741, 8.91, 10.561], [4.732, 9.656, 10.473], [7.956, 10.378, 13.193], [0.076, 7.246, 5.367], [9.011, 8.015, 12.967], [6.92, 10.474, 6.379], [5.742, 9.23, 13.019], [5.449, 0.636, 6.713], [6.545, 5.991, 6.652], [4.167, 4.734, 11.741], [3.738, 6.014, 6.376], [5.057, 3.62, 8.127], [6.592, 3.805, 10.19], [7.717, 6.801, 5.896], [5.443, 2.107, 6.034], [2.614, 6.814, 5.543], [1.752, 9.341, 6.009], [2.32, 7.156, 10.162], [5.653, 4.68, 9.19], [9.348, 0.839, 7.352], [1.266, 7.563, 7.735], [7.304, 8.525, 11.254], [9.539, 5.99, 7.34], [3.376, 6.123, 7.96], [3.392, 8.451, 12.322], [9.495, 4.794, 10.914], [9.103, 8.836, 6.482], [4.52, 9.591, 12.088], [0.174, 1.744, 9.503], [10.342, 3.314, 7.381], [9.572, 1.694, 12.072], [6.873, 3.782, 11.783], [9.23, 7.217, 6.296], [3.177, 1.731, 11.577], [7.431, 8.763, 13.025], [4.48, 5.185, 10.214], [9.111, 4.448, 9.384], [0.247, 2.168, 11.069], [4.172, 0.146, 9.338], [2.459, 7.273, 11.762], [8.304, 4.509, 11.982], [9.885, 6.326, 11.018], [1.012, 7.664, 12.361], [9.993, 7.782, 11.737], [7.96, 9.428, 8.576], [1.585, 1.574, 11.746], [7.908, 0.463, 10.598], [6.523, 4.466, 6.085], [3.907, 4.44, 5.948], [3.986, 0.092, 6.193], [8.186, 9.4, 10.197], [1.427, 7.761, 6.119], [8.323, 10.082, 7.15], [5.628, 4.591, 12.497], [3.123, 5.853, 12.321], [5.176, 6.732, 6.185], [1.083, 5.178, 8.772], [6.45, 5.825, 8.303], [5.37, 0.556, 8.332], [4.003, 6.98, 19.392], [5.873, 4.132, 16.307], [7.504, 4.304, 21.811], [2.286, 8.111, 19.263], [5.683, 9.493, 18.296], [7.446, 5.973, 17.86], [7.505, 8.085, 23.19], [0.509, 6.838, 21.608], [4.004, 4.31, 21.82], [5.755, 5.42, 22.094], [4.002, 8.088, 23.195], [7.206, 7.948, 14.506], [5.755, 0.176, 22.102], [0.504, 4.309, 21.82], [9.254, 1.539, 23.582], [4.28, 0.363, 17.806], [2.253, 1.544, 23.59], [4.004, 2.84, 23.214], [5.754, 1.541, 23.58], [9.297, 4.814, 17.999], [7.331, 1.73, 19.479], [2.219, 0.415, 20.029], [2.254, 9.236, 23.626], [2.254, 3.988, 23.633], [9.584, 8.669, 16.439], [9.21, 0.751, 19.894], [9.251, 3.984, 23.632], [0.507, 9.563, 21.81], [3.997, 1.591, 21.627], [5.766, 0.347, 20.0], [2.253, 6.794, 23.573], [2.503, 2.684, 18.933], [7.503, 1.586, 21.625], [0.289, 0.378, 17.86], [2.199, 5.644, 20.015], [5.89, 5.713, 19.962], [7.366, 8.418, 17.732], [7.471, 7.12, 19.542], [9.401, 8.301, 19.4], [3.992, 6.839, 21.609], [9.127, 9.785, 18.055], [0.506, 8.086, 23.195], [5.756, 9.232, 23.622], [2.254, 0.182, 22.108], [7.504, 9.559, 21.804], [0.599, 5.949, 17.935], [4.502, 8.023, 17.685], [4.003, 9.563, 21.81], [8.202, 7.325, 16.115], [0.504, 2.839, 23.214], [3.941, 1.413, 19.444], [9.255, 6.789, 23.562], [0.677, 7.092, 19.57], [9.254, 5.42, 22.094], [2.254, 5.426, 22.099], [2.106, 4.448, 18.001], [5.768, 8.235, 19.871], [5.757, 3.986, 23.632], [7.88, 3.401, 18.527], [2.34, 4.139, 16.188], [5.752, 6.792, 23.56], [0.506, 1.591, 21.627], [7.504, 2.837, 23.21], [5.491, 2.759, 19.204], [9.171, 5.59, 16.108], [9.253, 9.229, 23.62], [9.199, 5.716, 19.886], [0.66, 1.586, 19.356], [9.256, 0.176, 22.103], [4.008, 5.329, 18.17], [7.502, 6.832, 21.606], [5.94, 4.446, 18.13], [0.146, 3.348, 18.398], [2.102, 9.209, 16.391], [5.058, 1.796, 15.179], [4.389, 6.236, 15.198], [7.399, 0.433, 17.94], [0.394, 4.137, 14.289]]}, "structure_after_r2SCAN": {"cell_angstrom": [10.5, 10.5, 29.0], "elements": "O O Si Si Si Si O Si O O O Si O O O O O O O O Si Si Si Si O O O O O O O Si O O O O O O Si O Si O O O Si Si Si Si O O Si Si Si O O O Si O O O O O O Si Si Si O O O O O O Hf O O O Hf O Hf O O Hf Hf O Hf O O O O Hf O Hf Hf O O O O O O O O O O O O O O O O Hf O O Hf Hf O Hf O O O O Hf Hf Hf O Hf Hf Hf Hf O O O O O O Hf O O O O Hf Hf O O Hf O Cs Cs Cs O Cs", "tags": "010000111110011101010010010000100010011011011011111011111011000100110000112111222221222122211122112221212111111212222112121212211211222112112121111111", "positions_angstrom": [[1.488, 1.186, 7.166], [3.62, 1.509, 10.032], [5.208, 3.607, 6.511], [2.001, 6.512, 8.732], [0.108, 1.765, 7.861], [2.524, 10.424, 6.941], [0.292, 3.912, 11.257], [8.095, 1.158, 12.032], [3.584, 3.294, 11.968], [3.883, 0.624, 12.483], [7.012, 2.36, 12.33], [10.142, 4.735, 8.161], [2.964, 9.984, 8.459], [9.781, 9.028, 10.56], [4.745, 9.669, 10.464], [8.001, 10.509, 13.132], [0.076, 7.246, 5.367], [9.061, 8.141, 12.965], [6.92, 10.474, 6.379], [5.773, 9.325, 12.971], [5.449, 0.636, 6.713], [6.545, 5.991, 6.652], [4.184, 4.783, 11.732], [3.738, 6.014, 6.376], [5.057, 3.62, 8.127], [6.616, 3.847, 10.186], [7.717, 6.801, 5.896], [5.443, 2.107, 6.034], [2.614, 6.814, 5.543], [1.752, 9.341, 6.009], [2.335, 7.172, 10.148], [5.653, 4.68, 9.19], [9.348, 0.839, 7.352], [1.266, 7.563, 7.735], [7.351, 8.609, 11.245], [9.539, 5.99, 7.34], [3.376, 6.123, 7.96], [3.422, 8.479, 12.302], [9.522, 4.892, 10.914], [9.103, 8.836, 6.482], [4.524, 9.644, 12.075], [0.196, 1.802, 9.497], [10.342, 3.314, 7.381], [9.575, 1.816, 12.012], [6.899, 3.881, 11.777], [9.23, 7.217, 6.296], [3.194, 1.776, 11.56], [7.473, 8.916, 12.985], [4.469, 5.188, 10.191], [9.126, 4.482, 9.399], [0.276, 2.281, 11.049], [4.172, 0.146, 9.338], [2.477, 7.306, 11.75], [8.324, 4.613, 11.976], [9.855, 6.444, 10.959], [1.033, 7.716, 12.327], [10.021, 7.876, 11.721], [7.96, 9.428, 8.576], [1.6, 1.672, 11.739], [7.912, 0.554, 10.541], [6.523, 4.466, 6.085], [3.907, 4.44, 5.948], [3.986, 0.092, 6.193], [8.22, 9.483, 10.187], [1.427, 7.761, 6.119], [8.323, 10.082, 7.15], [5.655, 4.698, 12.473], [3.137, 5.891, 12.302], [5.176, 6.732, 6.185], [1.083, 5.178, 8.772], [6.45, 5.825, 8.303], [5.37, 0.556, 8.332], [4.417, 7.683, 19.094], [6.258, 4.742, 16.036], [7.925, 5.044, 21.516], [2.707, 8.827, 18.949], [6.101, 10.187, 17.994], [7.878, 6.66, 17.574], [7.926, 8.825, 22.895], [0.93, 7.578, 21.314], [4.426, 5.05, 21.526], [6.176, 6.161, 21.8], [4.424, 8.828, 22.901], [7.276, 8.227, 14.49], [6.176, 0.917, 21.808], [0.926, 5.049, 21.526], [9.675, 2.279, 23.288], [4.68, 1.05, 17.524], [2.674, 2.284, 23.295], [4.425, 3.58, 22.919], [6.176, 2.281, 23.286], [9.733, 5.486, 17.776], [7.75, 2.412, 19.179], [2.631, 1.119, 19.73], [2.676, 9.976, 23.332], [2.675, 4.729, 23.339], [9.95, 9.319, 16.114], [9.634, 1.447, 19.589], [9.672, 4.724, 23.337], [0.928, 10.303, 21.516], [4.418, 2.331, 21.332], [6.187, 1.054, 19.698], [2.674, 7.534, 23.279], [2.921, 3.382, 18.65], [7.924, 2.326, 21.33], [0.693, 1.094, 17.512], [2.632, 6.368, 19.719], [6.307, 6.434, 19.656], [7.794, 9.099, 17.481], [7.88, 7.838, 19.262], [9.846, 9.015, 19.091], [4.414, 7.579, 21.315], [9.543, 10.464, 17.711], [0.927, 8.826, 22.9], [6.178, 9.972, 23.327], [2.676, 0.922, 21.813], [7.926, 10.299, 21.509], [1.024, 6.64, 17.666], [4.933, 8.701, 17.388], [4.424, 10.303, 21.516], [8.613, 7.871, 15.897], [0.925, 3.579, 22.92], [4.358, 2.111, 19.162], [9.677, 7.529, 23.268], [1.106, 7.815, 19.281], [9.676, 6.16, 21.8], [2.675, 6.166, 21.804], [2.519, 5.137, 17.731], [6.172, 8.957, 19.583], [6.179, 4.726, 23.338], [8.295, 4.104, 18.279], [2.698, 4.698, 15.923], [6.174, 7.532, 23.266], [0.927, 2.331, 21.333], [7.925, 3.577, 22.916], [5.904, 3.45, 18.888], [9.614, 6.158, 15.858], [9.674, 9.97, 23.325], [9.616, 6.44, 19.612], [1.075, 2.257, 19.058], [9.677, 0.916, 21.809], [4.419, 6.016, 17.87], [7.924, 7.573, 21.312], [6.363, 5.131, 17.846], [0.57, 4.025, 18.107], [2.524, 9.849, 16.056], [4.85, 2.657, 15.064], [4.676, 6.824, 14.946], [7.824, 1.129, 17.626], [0.403, 3.899, 14.5]]}, "run_times": ["melt and quench of 2 cells with the learned potential PET-MAD, 64 runs (150 atoms): 2,106 to 4,467 s each on 4 vCPUs (AMD EPYC, Intel Xeon).", "r²SCAN relaxation, 127 runs (150 atoms): 109 to 1,030 s each on 16 vCPUs (AMD EPYC, Intel Xeon).", "HSE06 single point, 4 runs (150 atoms): 405 to 669 s each on 16 vCPUs (AMD EPYC, Intel Xeon)."]}